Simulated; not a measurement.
{"formula": "Rb4AgNp3O12", "space_group": "Im-3m", "property": "band gap", "method": {"name": "HSE06, without phonons or spin–orbit coupling", "program": "dft", "known_error": "We have no test on such magnets, and in our tests on four magnetic dioxides of actinides HSE06 missed the measured gap by 0.3 eV on average."}, "notes": ["Whether the gap is direct is left open, since the calculated cell is nearly 4 copies of a smaller one, whose bands it folds together.", "Spin–orbit coupling, which is left out, splits a partly filled f shell, and may change this gap markedly.", "The remaining notes are on the crystal's structure and ground state.", "A partly filled 5f shell has several states in r²SCAN, and a calculation can end in one that is up to 0.1 eV per atom above the lowest, with another gap and another ranking of the magnetic orders.", "The ground state's moments on neptunium are the spins alone, without the orbital moments that spin–orbit coupling brings. The real moments on neptunium, and their order, may be quite different, or they may vanish.", "r²SCAN puts the filled 5f levels of neptunium too high and the empty ones too low, so the real gap may be much wider than r²SCAN's, as it was by 1.5 to 2 eV in our tests of three dioxides.", "r²SCAN can choose the wrong magnetic order, or give one to a crystal that really has none."], "caution": "The crystal's structure or ground state is in some doubt; see the notes after the results.", "values": {"band_gap_eV": 2.51, "gap_type": null, "least_direct_gap_eV": null, "band_gap_with_spin_orbit_eV": null}, "structure": {"cell": {"a": 8.665}, "sites": [["Rb", "8c", 0.25, 0.25, 0.25], ["Ag", "2a", 0, 0, 0], ["Np", "6b", 0, 0.5, 0.5], ["O", "12d", 0.25, 0, 0.5], ["O", "12e", 0.2841, 0, 0]], "relaxed_in": "r²SCAN", "starting_structure": "a calculated one from the Alexandria database"}, "ground_state": {"method": "r²SCAN", "program": "dft", "energy_above_hull_meV_per_atom": 0, "band_gap_eV": 0.57, "band_gap_with_spin_orbit_eV": 0.41, "magnetic_order": "antiferromagnetic"}, "notes_on_the_results": {"notes": ["HSE06 with spin–orbit coupling isn't set up here for magnets. The change that the coupling makes in r²SCAN would leave a gap of 2.35 eV, but what it does to this partly filled shell there needn't hold in HSE06.", "The remaining notes are on the crystal's structure and ground state.", "A distortion to a lower symmetry shifts atoms by up to 0.06 Å, which is averaged out in the structure that is given."]}, "run_times": {"this_property": ["HSE06 single point with band energies, 2 runs (20 atoms, 3×3×3 k-mesh, bands at 5 k-points, spin-polarised): 4.7 to 5.3 min each on 16 vCPUs (Intel Xeon).", "PBEsol+U single point, 2 runs (20 atoms, 2×2×2 k-mesh, spin-polarised): 28 to 31 s each on 4 vCPUs (Intel Xeon).", "PBEsol+U search for the lowest filling of the orbitals (20 atoms, 2×2×2 k-mesh, spin-polarised, light settings): 2.7 min on 4 vCPUs (Intel Xeon).", "Together these used 2.9 vCPU-hours."]}}